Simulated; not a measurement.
{"formula": "LiBr", "space_group": "Fm-3m", "property": "the electronic and static permittivities, Born charges and optical vibrations at Γ", "method": {"name": "the dielectric response, starting from the crystal as relaxed in r²SCAN", "program": "our DFT code", "run_in": "r²SCAN", "as_run": ["Our DFT code calculated the response to a field and the vibrations at Γ by perturbation theory in r²SCAN, for the relaxed crystal."], "by_quantity": ["birefringence: r²SCAN, of the electrons alone, at long wavelengths; in size", "refractive index: r²SCAN, of the electrons alone, at long wavelengths"], "in_general": "Perturbation theory gives the electronic permittivity and, except in most magnets, the Born charges. Where it can't take the ground state's functional, another stands in. Harmonic vibrations give the ions' part. Against measurements, r²SCAN's electronic permittivity was typically 5% off (HSE06's 2%), at worst 31% high or 66% low, and the top frequency 3%. Across 120 crystals, r²SCAN's static permittivity was typically 4% off below 20, and 21% above. Our DFT code gives the electrons' response and force constants. A repeat uses VASP. Our own scripts take slopes where runs give only forces or Berry phases, impose symmetry and sum rules, find the modes, and apply Gonze and Lee's formulas."}, "notes": ["Our DFT code calculated the response to a field and the vibrations at Γ by perturbation theory in r²SCAN, for the relaxed crystal."], "structure": {"cell": {"a": 5.481}, "sites": [["Li", "4a", 0, 0, 0], ["Br", "4b", 0.5, 0.5, 0.5]], "relaxed_in": "r²SCAN", "starting_structure": "a measured one from the Crystallography Open Database"}, "values": {"electronic_permittivity": 3.21, "static_permittivity": 14.4, "refractive_index": 1.793, "birefringence": 0, "lowest_optical_vibration_at_Γ_in_cm⁻¹": 158, "highest_vibration_at_Γ_without_the_longitudinal_shift_in_cm⁻¹": 158, "highest_vibration_at_Γ_with_the_longitudinal_shift_in_cm⁻¹": 334}, "notes_on_the_results": {"notes": ["Electronic permittivity ε∞, with the ions held: 3.21. Well below the gap and above the vibrations, the mean gives a refractive index of 1.793.", "Born charges in e, as means over directions: Li +1.22, Br −1.22.", "Static permittivity, with the ions free and the cell held: 14.4. The ions' part comes from the vibration at 158 cm⁻¹, whose kinetic energy is 92% Li.", "Optical vibrations at Γ, without the longitudinal shift, in cm⁻¹: 158* (×3). Those marked * are infrared-active. With the field that a long polar wave brings, the highest frequency in any direction is 334 cm⁻¹."]}, "run_times": {"this_calculation": ["Our DFT code, r²SCAN DFPT Γ-point phonons, permittivity and Born charges with their ground state (2 atoms, 6×6×6 k-mesh, 6×6×6 k-mesh for the field's response in a reduced basis, 10×10×10 k-mesh for the sum of the electric susceptibility): 10 s on 4 vCPUs (AMD EPYC 9R14)."]}}